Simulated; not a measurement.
{"formula": "La3NiPd", "space_group": "P2_1/m", "property": "orbital make-up of the electronic states", "method": {"name": "r²SCAN, with Löwdin's projections of the states", "program": "our DFT code", "known_error": "In our tests on 61 crystals, our DFT code and VASP agreed within 0.05 eV on a centre and 1 point on a share nine times in ten, but another choice of orbitals often changes a share by 10 to 60% of itself, and typically moves a centre by 0.1 eV, or by 0.3 for an early metal's d and 0.7 for a metal's p."}, "notes": ["Our DFT code projects the states on free atoms' orbitals, made orthogonal by Löwdin's method, and our own script averages over energy, so counts and shares are approximate.", "A shell's centre is the mean energy of the middle 80% of its filled states, over all its element's atoms, and its marks are the means around their 10% and 90% points. Its count includes its share of the bonds, so a formally empty shell has one too.", "Energies are from the Fermi level, and states are counted down to −12 eV, or −17 for La 5d. A shell may have gaps between its marks, so its centre is a mean and needn't be a level. Weight in a distant band can pull a mark far out, and the centre too.", "Densities of states are of both spins, and are converged to about 5%, except beside narrow peaks and in dips. Those at the Fermi level are averaged over about 0.1 eV, so beside a steep edge they take in its tail.", "The rest of the states lies in shells that aren't named, such as most elements' outer s, or in no orbital, as between the atoms. Most metals' empty p shells aren't projected on, so their neighbours' counts and shares take in part of that weight.", "The d shell of La is wide enough to take in part of the neighbours' states, so its weight in the filled states and at the Fermi level can be too high.", "The f shell of La is empty in the free atom, so its count is mixed in from other states, and its weight in the filled states and at the Fermi level depends much on the projection."], "values": {"filled_shells": {"La 5d": {"electrons_per_atom": 2.2, "centre_eV": -1.59, "lower_mark_eV": -3.5, "upper_mark_eV": -0.2}, "La 4f": {"electrons_per_atom": 0.1, "centre_eV": -1.62, "lower_mark_eV": -3.4, "upper_mark_eV": -0.2}, "Ni 3d": {"electrons_per_atom": 8.9, "centre_eV": -1.92, "lower_mark_eV": -2.7, "upper_mark_eV": -1.1}, "Pd 4d": {"electrons_per_atom": 9.2, "centre_eV": -3.41, "lower_mark_eV": -3.7, "upper_mark_eV": -2.9}}, "states_at_the_fermi_level_per_eV_per_atom": 0.84, "mean_states_per_eV_per_atom_in_ranges_from_the_fermi_level": {"−1.5 to 0 eV": 1.05, "−0.3 to 0 eV": 0.96, "0 to 0.3 eV": 0.97, "0 to 1.5 eV": 1.25}, "shares_at_the_fermi_level_percent": {"La 5d": 68, "Ni 3d": 8, "La 4f": 6, "Pd 4d": 3, "the rest": 14}, "states_at_the_fermi_level_per_eV_per_atom_of_its_element": {"La 5d": 0.95, "La 4f": 0.089, "Ni 3d": 0.33, "Pd 4d": 0.13}}, "structure": {"cell": {"a": 8.469, "b": 3.988, "c": 8.432, "beta": 107.58}, "sites": [["La", "2e", 0.0609, 0.25, 0.2471], ["La", "2e", 0.3208, 0.25, 0.9771], ["La", "2e", 0.6509, 0.25, 0.3949], ["Ni", "2e", 0.071, 0.25, 0.5795], ["Pd", "2e", 0.6438, 0.25, 0.7509]], "relaxed_in": "r²SCAN", "starting_structure": "a calculated one from the Alexandria database"}, "ground_state": {"method": "r²SCAN", "program": "our DFT code", "energy_above_hull_meV_per_atom": 36, "magnetic_order": "none"}, "notes_on_the_results": {"notes": ["Within 1.5 eV of the Fermi level the density of states, per eV and atom and averaged over about 0.1 eV, is highest (1.74) at +1.40 eV. Within 1.5 eV of the Fermi level it is lowest (0.81) at −0.35 eV.", "The remaining notes are on the crystal's structure and ground state.", "Another structure of this formula, one from Alexandria in space group C2/m, lies 6 meV per atom below the crystal."]}, "run_times": {"this_property": ["Our DFT code, r²SCAN single point with density of states (10 atoms, 225 k-points, 1,088-point k-mesh for the density of states): 57 s on 16 vCPUs (AMD EPYC)."]}}